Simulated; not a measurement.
{"formula": "CaNi2(PO4)2", "space_group": "C2/c", "property": "Bader charges", "method": {"name": "r²SCAN+U (U = 2.4 eV on Ni), with Bader's analysis of the density", "program": "our DFT code", "known_error": "In our tests on over 100 crystals, our DFT code's and VASP's mean charges of an element differed by 0.01 e in the median, and by about 0.3 e at most, in perchlorates, where our DFT code's match a calculation with all the electrons."}, "notes": ["Sites are numbered by element in the order of the structure's list, and are given only where an element's atoms differ by 0.05 e or more.", "A Bader charge is not an oxidation state: in a salt it's usually smaller, and in an alloy it also counts how the atoms share the space.", "Our own script averages the atoms' charges, and gives any maximum of the density on a bond between two like atoms of a non-metal or metalloid to those atoms.", "The remaining notes are on the crystal's structure and ground state.", "In our tests on oxides of divalent Mn or Ni, the gap in r²SCAN with a U was mostly too narrow, by up to 1.8 eV.", "r²SCAN+U can choose the wrong magnetic order, or give one to a crystal that really has none."], "structure": {"cell": {"a": 16.704, "b": 4.939, "c": 16.78, "beta": 117.89}, "sites": [["Ca", "8f", 0.1561, 0.1635, 0.1439], ["Ni", "4c", 0.25, 0.25, 0], ["Ni", "4e", 0, 0.1386, 0.25], ["Ni", "8f", 0.0955, 0.205, 0.4603], ["P", "8f", 0.0144, 0.2927, 0.6117], ["P", "8f", 0.217, 0.223, 0.3688], ["O", "8f", 0.0219, 0.3975, 0.1293], ["O", "8f", 0.0537, 0.1248, 0.6982], ["O", "8f", 0.0861, 0.2177, 0.9515], ["O", "8f", 0.0726, 0.2212, 0.5654], ["O", "8f", 0.119, 0.2389, 0.3545], ["O", "8f", 0.2253, 0.3222, 0.2877], ["O", "8f", 0.2237, 0.0873, 0.5505], ["O", "8f", 0.2465, 0.4344, 0.1038]], "relaxed_in": "r²SCAN+U (U = 2.4 eV on Ni)", "starting_structure": "a calculated one from the Materials Project"}, "values": {"mean_charges_e": {"Ca": 1.67, "Ni": 1.41, "P": 3.88, "O": -1.53}, "charges_of_unlike_sites_e": {"O1": -1.53, "O2": -1.53, "O3": -1.52, "O4": -1.55, "O5": -1.5, "O6": -1.57, "O7": -1.51, "O8": -1.53}, "mean_basin_volumes_Å3": {"Ca": 11.9, "Ni": 9.9, "P": 2.8, "O": 14.5}}, "ground_state": {"method": "r²SCAN+U", "program": "our DFT code", "energy_above_hull_meV_per_atom": 12, "magnetic_order": "antiferromagnetic"}, "run_times": {"this_property": ["Our DFT code, r²SCAN+U single point with Bader charges (104 atoms, 60 k-points, spin-polarised): 15 min on 32 vCPUs (AMD EPYC)."]}}